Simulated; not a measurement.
{"formula": "CoIr", "space_group": "C2/m", "property": "Bader charges", "method": {"name": "r²SCAN, with Bader's analysis of the density", "program": "our DFT code", "known_error": "In our tests on over 100 crystals, our DFT code's and VASP's mean charges of an element differed by 0.01 e in the median, and by about 0.3 e at most, in perchlorates, where our DFT code's match a calculation with all the electrons."}, "notes": ["A Bader charge is not an oxidation state: in a salt it's usually smaller, and in an alloy it also counts how the atoms share the space.", "Our own script averages the atoms' charges, and gives any maximum of the density on a bond between two like atoms of a non-metal or metalloid to those atoms.", "Electrons between the atoms, as in an electride, count as an atom's unless the density has a maximum there.", "The values leave out spin–orbit coupling.", "The remaining notes are on the crystal's structure and ground state.", "r²SCAN puts the magnetic metals Cr, Fe and Co too low in energy beside many of their compounds, so one that has been made can seem unstable, most of all where that element is among its competing phases.", "r²SCAN can give a metal moments that are too large, or that the real one lacks, and can choose the wrong order."], "caution": "The crystal's structure or ground state is in some doubt; see the notes after the results.", "values": {"mean_charges_e": {"Co": 0.4, "Ir": -0.4}, "mean_basin_volumes_Å3": {"Co": 9.8, "Ir": 15.5}}, "structure": {"cell": {"a": 8.678, "b": 2.666, "c": 4.452, "beta": 100.86}, "sites": [["Co", "4i", 0.1263, 0, 0.3802], ["Ir", "4i", 0.3754, 0, 0.1336]], "relaxed_in": "r²SCAN", "starting_structure": "a calculated one from the Alexandria database"}, "ground_state": {"method": "r²SCAN", "program": "our DFT code", "energy_above_hull_meV_per_atom": 59, "magnetic_order": "antiferromagnetic"}, "notes_on_the_results": {"notes": ["The remaining notes are on the crystal's structure and ground state.", "Another structure of this formula, one from the Materials Project in space group P-6m2, lies 48 meV per atom below the crystal."]}, "run_times": {"this_property": ["Our DFT code, r²SCAN single point with Bader charges (8 atoms, 960 k-points, spin-polarised): 30 s on 16 vCPUs (AMD EPYC)."]}}